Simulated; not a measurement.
{"fragment": "CH3C(CH3)NH", "formula": "C3H7N", "face": "HfN(100)", "about": "Part of a network of reactions for the thermal atomic layer deposition of HfN on itself. The slab was cut from the crystal at rev-vdW-DF2's lattice (a = 4.529 Å), and is 6.9 Å thick, with its lowest 50% of atoms held and Hf and N outermost. In rev-vdW-DF2 it had the lowest surface energy of 6 endings with the film's own formula, of 6 low-index faces that aren't polar, each in its smallest cell. In rev-vdW-DF2's tests of this slab with Cl, CO and an adatom, a finer k-mesh than the energies' moved an energy of adsorption by up to 0.02 eV (1.1%), a wider cell (where the site was the same) by 0.01 eV (0.6%), and more held layers by 0.07 eV (3.0%), where the percentages are of those energies' mean size. Its low work function can bring the program's warning of density in the vacuum, but 7.5 Å more vacuum moved the energies of NH₃, NH₂ and Br by at most 0.001 eV (0.1% of their binding). Vibrations are taken on a rigid slab, so by the reduced mass the stretch of a bond to one of its N, other than H's, can be a quarter or more too low.", "method": "Plane-wave PAW DFT. rev-vdW-DF2 made the structures and vibrations, from starts that learned potentials proposed, and r²SCAN+rVV10, optB88-vdW and RPBE are single points on those structures. optB88-vdW is close kin to rev-vdW-DF2, so their agreement shows little, and RPBE has no dispersion, so it binds large fragments too weakly. A star marks what is adsorbed. Each fragment is alone in its cell on a clean face, where a film that grows is crowded and rough. Energies are electronic, with no zero-point energy unless they say so. The slab is Hf40N40, with its lowest 40 atoms held, in a cell of 1.03 nm² by 25 Å, with a dipole correction. Its k-mesh is 2×2 shifted for structures and 3×3 for energies, which are extrapolated from a Gaussian smearing of 0.2 eV. Each energy had a search for lower electronic states. rev-vdW-DF2's also tested for a magnet, and the other methods have spin only where it found one. Free molecules and solids were relaxed in rev-vdW-DF2 too, in cells and meshes of their own, and each method has one cutoff for them and the slab. Atoms count as bonded within 1.22 times the sum of their covalent radii plus 0.1 Å, and hollows of different stacking aren't told apart. Wavenumbers are with the slab held still, so by the reduced mass the stretch of a bond to one of its atoms is too low, by up to about half where that atom is much the lighter.", "search": "The learned potential PET-MAD relaxed 112 starts, which were made by docking it at random sites. It then tried 64 changes to the lowest. Another learned potential relaxed 144 more starts. DFT relaxed 5 of the proposed structures.", "known_errors": ["Against 9 binding energies of H, O and small molecules on Ru, Rh and Ir, derived from measurements, the mean absolute error was 0.33 eV (29% of the mean size) in rev-vdW-DF2, 0.49 (43%) in r²SCAN+rVV10, 0.33 (29%) in optB88-vdW and 0.29 (25%) in RPBE. In rev-vdW-DF2, all of them were too strong. RPBE's error is mostly that of NH₃ and two alkanes, which it binds too weakly or not at all. In rev-vdW-DF2, 7 differences between them of over 0.2 eV (0.61 on average) were 25% off, and 100% had the right sign. So rev-vdW-DF2 missed our pass mark (0.2 eV and 25%, with differences under 50% off and 85% right in sign). Trends between faces are barely tested. No measured case had a halogen, a precursor or a large ligand, or was on Mo or a compound.", "A random 75 early fragments were searched again, about three times as hard and from another seed. In rev-vdW-DF2 that found a state over 0.1 eV lower (3% of a mean formation energy) in 6 of them, by at most 0.8 eV. The larger ones among them had had about 50 to 65 starts on PET-MAD, where later ones have 112."], "adsorption_energy_eV": {"reaction": "CH3C(CH3)NH(g) → CH3C(CH3)NH*", "rev-vdW-DF2": -1.78, "r²SCAN+rVV10": -2.24, "optB88-vdW": -1.99, "RPBE": -0.85, "range": "1.39 eV, 81% of their mean size (0.46 eV without RPBE)", "signs": "agree"}, "formation_energy_eV": {"reaction": "3 CH4(g) + NH3(g) → CH3C(CH3)NH* + 4 H2(g)", "rev-vdW-DF2": 1.35, "r²SCAN+rVV10": 1.28, "optB88-vdW": 1.1, "RPBE": 2.63, "range": "1.53 eV, 96% of their mean size (0.25 eV without RPBE)", "signs": "agree"}, "desorption": {"about": "Whole, by detailed balance with an ideal gas, assuming that every collision sticks with no barrier, on 15 sites a nm². It may react sooner. The adsorbate's atoms vibrate harmonically on a rigid slab, with imaginary modes and those under 50 cm⁻¹ raised to that, which understates the entropy of what is loosely bound.", "°C": [200, 300, 400], "rev-vdW-DF2_zero_point_change_on_adsorbing_eV": -0.04, "free_energy_of_adsorption_at_10_Pa_eV": {"rev-vdW-DF2": [-0.46, -0.18, 0.09], "r²SCAN+rVV10": [-0.92, -0.64, -0.37], "optB88-vdW": [-0.67, -0.39, -0.12], "RPBE": [0.46, 0.74, 1.02]}, "log10_rate_constant_per_s": {"rev-vdW-DF2": [-0.9, 2.4, 4.7], "r²SCAN+rVV10": [-5.8, -1.7, 1.2], "optB88-vdW": [-3.1, 0.5, 3.1], "RPBE": [9.0, 10.5, 11.6], "range": [14.8, 12.2, 10.4], "range_without_RPBE": [4.9, 4.1, 3.5]}}, "in_rev-vdW-DF2": {"bonded": "C to 1 Hf; N to 1 Hf", "bonds_to_the_slab_Å": {"C5–Hf(s)": [2.4], "N10–Hf(s)": [2.05]}, "own_bonds_Å": {"C1–C5": 1.53, "C5–C6": 1.53, "C5–N10": 1.48}, "bader_charge_e": -1.15, "bader_charges_e": {"C1": 0.01, "C5": -0.01, "C6": 0.01, "N10": -1.21}, "work_function_eV": {"clean": 2.87, "with_it": 3.17}, "d_band_centre_of_the_bonded_atoms_when_clean_eV": 1.44, "largest_move_of_a_slab_atom_Å": 0.34, "wavenumbers_cm-1": "74 126 131 168 191 280 295 346 366 431 500 605 793 888 902 952 1025 1094 1101 1222 1312 1330 1399 1415 1423 1435 2822 2829 2868 2872 2943 2948 3292", "poses_and_their_eV_above_it_on_the_structures_mesh": [["C to 1 Hf; N to 1 Hf", 0.0], ["C to 1 Hf; N to 2 Hf", 0.26], ["N to 1 Hf", 0.45]], "structure_Å": "C1 0.00 0.00 2.97; H2 -0.30 1.06 3.07; H3 0.17 -0.39 4.00; H4 0.98 -0.04 2.47; C5 -1.04 -0.84 2.22; C6 -2.37 -0.79 2.98; H7 -2.27 -1.22 4.00; H8 -2.76 0.24 3.08; H9 -3.14 -1.40 2.47; N10 -0.57 -2.24 2.14; H11 -0.43 -2.67 3.07; Hf(s) -1.36 0.11 0.04; Hf(s) -0.36 -2.87 0.20"}, "run_times": ["a search for a fragment's poses with the learned potential PET-MAD (91 atoms): 610 s on 16 vCPUs (Intel Xeon).", "relaxations with a learned potential, and not DFT (91 atoms): 23 s on one shared H100.", "rev-vdW-DF2 relaxation of a slab, 6 runs (80 to 91 atoms): 41 to 653 s each on 16 vCPUs (AMD EPYC, Intel Xeon).", "rev-vdW-DF2 single point on a slab, with a search for lower electronic states, 3 runs (80 to 91 atoms): 50 to 662 s each on 16 vCPUs (AMD EPYC, Intel Xeon).", "r²SCAN+rVV10 single point on a slab, with a search for lower electronic states, 2 runs (80 to 91 atoms): 185 to 226 s each on 16 vCPUs (AMD EPYC).", "optB88-vdW single point on a slab, with a search for lower electronic states, 2 runs (80 to 91 atoms): 68 to 112 s each on 16 vCPUs (AMD EPYC, Intel Xeon).", "RPBE single point on a slab, with a search for lower electronic states, 2 runs (80 to 91 atoms): 60 to 65 s each on 16 vCPUs (AMD EPYC).", "rev-vdW-DF2 force constants of an adsorbate by finite differences in the DFT code, 2 runs (91 atoms): 1,065 to 1,087 s each on 16 vCPUs (AMD EPYC, Intel Xeon)."]}